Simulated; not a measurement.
{"property": "hyperfine couplings of a paramagnetic defect, as ESR and ENDOR would see them", "host": "wurtzite AlN", "formula": "AlN", "defect": "Al on a site of N", "symbol": "Al_N", "charge": -1, "spin_S": "1/2", "method": "Every coupling is calculated by DFT, and not measured, in the plane-wave PAW program VASP 6.6.1 (a patched build), with the tensors as in Szász, Hornos, Marsman and Gali (Phys. Rev. B 88, 075202). Each is under its method's name: the screened hybrid HSE06; DD-PBE0, an unscreened hybrid with a share of 1/ε∞ = 0.236 of exact exchange (with ε∞ from r²SCAN in our DFT code); the meta-GGA r²SCAN; or the GGA PBEsol. With less exact exchange a trapped carrier tends to spread further. The cell has 160 sites, on r²SCAN's lattice from our DFT code, with the Γ point alone, a cutoff of 400 eV and the PAW files Al_GW and N. The starting structure and the spin came from an earlier search over sites, shapes and spins, in r²SCAN and HSE06 in our DFT code. HSE06 relaxed it at that spin, aiming at forces under 0.05 eV/Å. Each method was then made self-consistent at that one structure and spin, from HSE06's orbitals. To show the one k-point's error, which is probably smaller in the hybrids, PBEsol was also run on a 2×2×2 Monkhorst–Pack mesh. The contact term includes VASP's perturbative term for the core's polarisation at N, which VASP finds with a GGA's potential in every method. It leaves out the frozen core's polarisation at Al. The calculation is scalar-relativistic, with no spin–orbit coupling, and so has no g shift and no orbital term. It has no vibrations either. Nuclear spins, moments and abundances are from EasySpin's table, after Stone (IAEA INDC(NDS)-0658 and 0650).", "lab_check": "For nuclei other than transition-metal guests' own, the method passed its check against 73 measured couplings of 45 centres: HSE06's median error in a coupling's size was 7%, with 65 within 30%. DD-PBE0's was 7%, r²SCAN's 10% and PBEsol's 19%. HSE06's median error in 16 measured quadrupole couplings' sizes was 8%, and 58 of 71 centres had the point group of their source's model. Signs weren't checked, and many of the measured values were read from abstracts or from others' tables. Another 8 measured centres have no finished calculation.", "known_error": "In tests in HSE06 on a few centres, the largest coupling of the atom with the most spin changed by up to 7% in a cell twice as large (5 centres, in SiC, AlN, Si₃N₄ and HfO₂), by up to 3% with a higher cutoff and finer grids (9 centres), and by under 1% when relaxed further (10). In the first two of those tests, weaker couplings changed by up to 11% and 6%. All of those were at the Γ point. For five more centres in smaller cells of InGaZnO₄, In₂O₃ and ZnO, three of them at a mean-value point, the higher cutoff and finer grids changed none by over 4%. In narrower gaps the spin reaches further, and the errors are larger: for Se⁺ in Si, in PBEsol, 512 sites on a mesh changed the nearest Si's coupling by about 20%, and a weaker one by over a factor of two. Each PAW file was tested on a few small radicals or free ions, against all-electron X2C in PySCF in the same functional, with the coupling's operator by our own code. Each isotope below has VASP's error in a for the worst test with s-like spin, and for the worst with pure p or d spin, whose a comes from polarisation alone, where there was such a test. Those errors are percentages of the all-electron HSE06 value, and a positive one lies on the side away from zero. With p or d spin, much of r²SCAN's and PBEsol's difference from HSE06 in a is this error in the core's treatment, so b and the atoms' spins compare the functionals more fairly. The field gradients weren't tested in that way. Quadrupole couplings of B, Zn, Ga, Ge and In may be somewhat off. Searching 47 defects again, with three times the random moves, found a state that was over 0.1 eV lower at 5 of their 154 stable charges (3%), all in oxides.", "definitions": "Couplings are for H = S·A·I, with the state's whole spin S, and include the sign of the isotope's magnetic moment. The isotropic part a is the contact term. The axial part b is half of the dipolar principal value of largest size, so an axial tensor has a + 2b along its axis and a − b across it. At g = 2, 28.0 MHz splits a line by 1 mT. Vzz is the electric field gradient's principal value of largest size, and η is |Vxx − Vyy|/|Vzz|. In the methods other than HSE06, b and Vzz are from the principal values whose axes lie nearest to HSE06's. An atom's spin is the net spin, in electrons, of all the space that is nearer to it than to any other atom, so a vacancy's is shared among its neighbours. The parts by angular momentum are those within its PAW sphere, which misses much of a diffuse orbital and can take in some of a neighbour's. Places are in Å from the defect's middle. They and the axes are in the Cartesian frame of the primitive cell below. A small v is a vacancy.", "notes": ["The quadrupole coupling of Al may be somewhat too small, through its PAW file."], "structure_in_HSE06": {"in_words": "One Al lies on a 4-fold site of N, with 4 Al at 2.25 to 2.27 Å.", "atoms_as_element_x_y_z_spin": ["Al 0.00 0.00 0.00 0.38", "Al -0.01 -2.07 0.86 0.01", "Al 1.75 1.17 0.85 0.16", "Al 0.01 0.06 -2.27 0.00", "Al -1.75 1.16 0.87 0.16"]}, "spin_on_all_atoms_by_element": {"HSE06": {"Al": 0.74, "N": 0.26}, "DD-PBE0": {"Al": 0.74, "N": 0.26}, "r²SCAN": {"Al": 0.73, "N": 0.27}, "PBEsol": {"Al": 0.72, "N": 0.28}, "PBEsol on the mesh": {"Al": 0.73, "N": 0.27}}, "isotopes": {"²⁷Al": {"I": "5/2", "γ/2π_MHz/T": 11.103, "Q_barn": 0.1466, "natural_abundance_percent": 100.0, "tests_on_radicals": {"with s-like spin": {"all_electron_a_in_HSE06_MHz": 640, "VASP's_error_percent": {"HSE06": -1, "r²SCAN": -5, "PBEsol": 0}}, "with pure p spin": {"all_electron_a_in_HSE06_MHz": -118, "VASP's_error_percent": {"HSE06": 4, "r²SCAN": 11, "PBEsol": -4}}, "VASP's_error_in_b_in_HSE06_percent": 0}}, "¹⁴N": {"I": "1", "γ/2π_MHz/T": 3.078, "Q_barn": 0.02044, "natural_abundance_percent": 99.632, "tests_on_radicals": {"with s-like spin": {"all_electron_a_in_HSE06_MHz": 127, "VASP's_error_percent": {"HSE06": 2, "r²SCAN": 13, "PBEsol": 5}}, "with pure p spin": {"all_electron_a_in_HSE06_MHz": 26.2, "VASP's_error_percent": {"HSE06": 6, "r²SCAN": 67, "PBEsol": 22}}, "VASP's_error_in_b_in_HSE06_percent": 3}}}, "about_the_shells": "No symmetry was imposed on the runs. The approximate point group has those of the crystal's operations that keep the nearby atoms within 0.07 Å (0.2 Å in a flexible network, if its bonds match), and the main spins and their couplings within 15%, in HSE06 or on a mesh if one was run. Spins and tensors are averaged over it, since the supercell and its k-point often have less symmetry than the defect. Where they split like nuclei by more than that, the group found is too low. A shell is the nuclei of one element that lie about as far from the defect's middle and whose principal values match within about 5% of the largest, by symmetry or by chance. Its values are their mean, and its place, neighbours and axis are those of one of them. Only the defect's own atoms, those with the most spin and the most strongly coupled are given, and none that lies nearly as close to the defect's image in the next cell. The values are for one frozen structure, whose spin can be gathered on fewer atoms than ESR finds. A real centre that hops or tunnels between like distortions shows their average, and one on another of the host's sites may differ.", "approximate_point_group": "Cs", "shells": [{"nucleus": "²⁷Al", "count": 1, "role": "the defect's own and the one with the most spin in HSE06", "place_Å": "0.00 0.00 0.00", "neighbours": "4 Al at 2.25 to 2.27 Å", "spin_on_each_atom": {"HSE06": 0.382, "DD-PBE0": 0.381, "r²SCAN": 0.387, "PBEsol": 0.361, "PBEsol on the mesh": 0.36}, "spin_in_its_sphere_in_HSE06": {"s": 0.004, "p": 0.164, "d": 0.007}, "axial_b_MHz": {"HSE06": 60.5, "DD-PBE0": 60.4, "r²SCAN": 60.8, "PBEsol": 57.2, "PBEsol on the mesh": 56.7}, "principal_values_in_HSE06_MHz": [129, -55.0, -50.1], "axis_of_b_in_HSE06": "1.00 0.00 0.00", "quadrupole_coupling_eQVzz/h_MHz": {"HSE06": 24.3, "DD-PBE0": 24.3, "r²SCAN": 23.5, "PBEsol": 22.6, "PBEsol on the mesh": 23.0}, "η_in_HSE06": 0.15}, {"nucleus": "²⁷Al", "count": 2, "place_Å": "1.75 1.17 0.85", "from_the_nearest_atom_with_the_most_spin_Å": 2.27, "neighbours": "3 N at 1.87 to 1.91 Å and 1 Al at 2.27 Å", "spin_on_each_atom": {"HSE06": 0.158, "DD-PBE0": 0.157, "r²SCAN": 0.158, "PBEsol": 0.144, "PBEsol on the mesh": 0.145}, "spin_in_its_sphere_in_HSE06": {"s": 0.025, "p": 0.052, "d": 0.011}, "isotropic_a_MHz": {"HSE06": 223, "DD-PBE0": 222, "r²SCAN": 225, "PBEsol": 193, "PBEsol on the mesh": 197}, "axial_b_MHz": {"HSE06": 22.3, "DD-PBE0": 22.2, "r²SCAN": 22.3, "PBEsol": 19.9, "PBEsol on the mesh": 19.9}, "principal_values_in_HSE06_MHz": [268, 202, 200], "axis_of_b_in_HSE06": "0.74 0.56 0.38", "quadrupole_coupling_eQVzz/h_MHz": {"HSE06": 2.66, "DD-PBE0": 2.65, "r²SCAN": 2.68, "PBEsol": 2.66, "PBEsol on the mesh": 2.61}, "η_in_HSE06": 0.85}, {"nucleus": "¹⁴N", "count": 2, "place_Å": "-3.15 0.10 0.12", "from_the_nearest_atom_with_the_most_spin_Å": 3.15, "neighbours": "4 Al at 1.86 to 1.91 Å", "spin_on_each_atom": {"HSE06": 0.072, "DD-PBE0": 0.072, "r²SCAN": 0.074, "PBEsol": 0.074, "PBEsol on the mesh": 0.068}, "spin_in_its_sphere_in_HSE06": {"s": 0.008, "p": 0.044}, "isotropic_a_MHz": {"HSE06": 21.7, "DD-PBE0": 21.7, "r²SCAN": 24.2, "PBEsol": 19.3, "PBEsol on the mesh": 21.8}, "core's_part_of_a_in_HSE06_MHz": -3.12, "axial_b_MHz": {"HSE06": 3.45, "DD-PBE0": 3.46, "r²SCAN": 3.55, "PBEsol": 3.48, "PBEsol on the mesh": 2.98}, "principal_values_in_HSE06_MHz": [28.6, 18.3, 18.3], "axis_of_b_in_HSE06": "1.00 -0.04 0.03", "quadrupole_coupling_eQVzz/h_MHz": {"HSE06": 0.41, "DD-PBE0": 0.41, "r²SCAN": 0.42, "PBEsol": 0.38, "PBEsol on the mesh": 0.37}, "η_in_HSE06": 0.96}, {"nucleus": "²⁷Al", "count": 1, "place_Å": "-0.01 -2.07 0.86", "from_the_nearest_atom_with_the_most_spin_Å": 2.25, "neighbours": "3 N at 1.89 to 1.90 Å and 1 Al at 2.25 Å", "spin_on_each_atom": {"HSE06": 0.013, "DD-PBE0": 0.014, "r²SCAN": 0.011, "PBEsol": 0.017, "PBEsol on the mesh": 0.017}, "spin_in_its_sphere_in_HSE06": {"s": -0.003, "p": -0.004, "d": 0.003}, "isotropic_a_MHz": {"HSE06": -25.8, "DD-PBE0": -25.7, "r²SCAN": -27.4, "PBEsol": -18.7, "PBEsol on the mesh": -19.1}, "axial_b_MHz": {"HSE06": -1.04, "DD-PBE0": -1.04, "r²SCAN": -1.25, "PBEsol": -0.74, "PBEsol on the mesh": -0.65}, "principal_values_in_HSE06_MHz": [-27.9, -25.4, -24.1], "axis_of_b_in_HSE06": "0.00 0.82 -0.57", "quadrupole_coupling_eQVzz/h_MHz": {"HSE06": -7.35, "DD-PBE0": -7.3, "r²SCAN": -7.67, "PBEsol": -6.82, "PBEsol on the mesh": -6.53}, "η_in_HSE06": 0.05}, {"nucleus": "²⁷Al", "count": 1, "place_Å": "0.01 0.06 -2.27", "from_the_nearest_atom_with_the_most_spin_Å": 2.27, "neighbours": "3 N at 1.91 to 1.92 Å and 1 Al at 2.27 Å", "spin_on_each_atom": {"HSE06": -0.001, "DD-PBE0": -0.001, "r²SCAN": -0.003, "PBEsol": 0.003, "PBEsol on the mesh": 0.003}, "spin_in_its_sphere_in_HSE06": {"s": -0.003, "p": -0.004, "d": 0.001}, "isotropic_a_MHz": {"HSE06": -24.2, "DD-PBE0": -24.1, "r²SCAN": -25.5, "PBEsol": -18.3, "PBEsol on the mesh": -18.3}, "axial_b_MHz": {"HSE06": -1.1, "DD-PBE0": -1.09, "r²SCAN": -1.34, "PBEsol": -0.62, "PBEsol on the mesh": -0.6}, "principal_values_in_HSE06_MHz": [-26.4, -23.4, -22.8], "axis_of_b_in_HSE06": "0.00 0.22 0.98", "quadrupole_coupling_eQVzz/h_MHz": {"HSE06": -2.51, "DD-PBE0": -2.47, "r²SCAN": -2.82, "PBEsol": -1.98, "PBEsol on the mesh": -2.03}, "η_in_HSE06": 0.24}, {"nucleus": "²⁷Al", "count": 2, "caution": "Some of these results are doubtful; see the notes after them.", "place_Å": "4.69 0.97 0.69", "from_the_nearest_atom_with_the_most_spin_Å": 4.84, "neighbours": "4 N at 1.86 to 1.90 Å", "spin_on_each_atom": {"HSE06": 0.007, "DD-PBE0": 0.007, "r²SCAN": 0.008, "PBEsol": 0.008, "PBEsol on the mesh": 0.011}, "spin_in_its_sphere_in_HSE06": {"s": 0.001, "p": 0.003, "d": 0.002}, "isotropic_a_MHz": {"HSE06": 10.6, "DD-PBE0": 10.8, "r²SCAN": 13.3, "PBEsol": 12.0, "PBEsol on the mesh": 28.8}, "axial_b_MHz": {"HSE06": 1.72, "DD-PBE0": 1.73, "r²SCAN": 1.79, "PBEsol": 1.83, "PBEsol on the mesh": 1.77}, "principal_values_in_HSE06_MHz": [14.0, 8.88, 8.86], "axis_of_b_in_HSE06": "0.80 0.49 0.34", "quadrupole_coupling_eQVzz/h_MHz": {"HSE06": 2.78, "DD-PBE0": 2.78, "r²SCAN": 2.73, "PBEsol": 2.67, "PBEsol on the mesh": 2.72}, "η_in_HSE06": 0.51, "notes_on_the_results": {"caution": ["Between the one k-point and the mesh, PBEsol differs by over a third in this shell's largest hyperfine coupling, so every method is rough there."]}}, {"nucleus": "¹⁴N", "count": 2, "place_Å": "1.64 1.02 2.72", "from_the_nearest_atom_with_the_most_spin_Å": 3.33, "neighbours": "4 Al at 1.85 to 1.93 Å", "spin_on_each_atom": {"HSE06": 0.014, "DD-PBE0": 0.014, "r²SCAN": 0.013, "PBEsol": 0.016, "PBEsol on the mesh": 0.016}, "spin_in_its_sphere_in_HSE06": {"s": 0.001, "p": 0.009}, "isotropic_a_MHz": {"HSE06": 3.49, "DD-PBE0": 3.48, "r²SCAN": 3.35, "PBEsol": 3.53, "PBEsol on the mesh": 3.57}, "core's_part_of_a_in_HSE06_MHz": -0.61, "axial_b_MHz": {"HSE06": 0.85, "DD-PBE0": 0.85, "r²SCAN": 0.88, "PBEsol": 0.86, "PBEsol on the mesh": 0.87}, "principal_values_in_HSE06_MHz": [5.2, 2.72, 2.56], "axis_of_b_in_HSE06": "0.36 0.44 0.82", "quadrupole_coupling_eQVzz/h_MHz": {"HSE06": -0.51, "DD-PBE0": -0.51, "r²SCAN": -0.5, "PBEsol": -0.46, "PBEsol on the mesh": -0.47}, "η_in_HSE06": 0.94}, {"nucleus": "¹⁴N", "count": 2, "place_Å": "-1.61 -2.77 0.11", "from_the_nearest_atom_with_the_most_spin_Å": 3.21, "neighbours": "4 Al at 1.84 to 1.90 Å", "spin_on_each_atom": {"HSE06": 0.013, "DD-PBE0": 0.013, "r²SCAN": 0.014, "PBEsol": 0.014, "PBEsol on the mesh": 0.014}, "spin_in_its_sphere_in_HSE06": {"s": 0.002, "p": 0.007}, "isotropic_a_MHz": {"HSE06": 3.6, "DD-PBE0": 3.61, "r²SCAN": 3.92, "PBEsol": 3.6, "PBEsol on the mesh": 3.7}, "core's_part_of_a_in_HSE06_MHz": -0.49, "axial_b_MHz": {"HSE06": 0.64, "DD-PBE0": 0.65, "r²SCAN": 0.71, "PBEsol": 0.68, "PBEsol on the mesh": 0.69}, "principal_values_in_HSE06_MHz": [4.88, 2.98, 2.94], "axis_of_b_in_HSE06": "0.35 0.93 0.09", "quadrupole_coupling_eQVzz/h_MHz": {"HSE06": -0.84, "DD-PBE0": -0.85, "r²SCAN": -0.83, "PBEsol": -0.79, "PBEsol on the mesh": -0.79}, "η_in_HSE06": 0.39}], "agreement_between_methods": {"about": "Each is against HSE06. The overlap is 1 − Σ|s − s′|/Σ(|s| + |s′|) over all atoms, and is 1 where their spins are the same. The counts and the mean are over the shells above that have a principal value of 5 MHz or more in HSE06, and the mean is of the changes' sizes, in the principal value whose axis lies nearest to that of HSE06's largest. DD-PBE0 has nearly HSE06's share of exact exchange in this host, so their agreement is little test.", "DD-PBE0": {"overlap_of_the_atoms'_spins": 1.0, "shells_with_the_same_sign_of_a": "7 of 7", "same_strongest_shell": true, "mean_change_in_the_largest_principal_value_percent": 1}, "r²SCAN": {"overlap_of_the_atoms'_spins": 0.98, "shells_with_the_same_sign_of_a": "7 of 7", "same_strongest_shell": true, "mean_change_in_the_largest_principal_value_percent": 8}, "PBEsol": {"overlap_of_the_atoms'_spins": 0.95, "shells_with_the_same_sign_of_a": "7 of 7", "same_strongest_shell": true, "mean_change_in_the_largest_principal_value_percent": 14}}, "host_crystal": {"space_group": "P6_3mc", "primitive_cell_Å": ["3.1071 0.0000 0.0000", "-1.5536 2.6908 0.0000", "0.0000 0.0000 4.9789"], "supercell_matrix": [[-4, 0, 0], [1, -2, 2], [2, 5, 0]], "nearest_image_Å": 12.4}, "run_times": ["a rough start in PBEsol or PBEsol+U, an HSE06 relaxation, and the couplings in HSE06 and then in the three other methods, and in PBEsol on a mesh, in VASP (160 atoms): 2,557 s on 16 vCPUs (AMD EPYC)."]}